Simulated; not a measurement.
{"formula": "Ba2Zn4Ga3Ge", "space_group": "P-4m2", "property": "orbital make-up of the electronic states", "method": {"name": "r²SCAN, with Löwdin's projections of the states", "program": "our DFT code", "known_error": "In our tests on 61 crystals, our DFT code and VASP agreed within 0.05 eV on a centre and 1 point on a share nine times in ten, but another choice of orbitals often changes a share by 10 to 60% of itself, and typically moves a centre by 0.1 eV, or by 0.3 for an early metal's d and 0.7 for a metal's p."}, "notes": ["Our DFT code projects the states on free atoms' orbitals, made orthogonal by Löwdin's method, and our own script averages over energy, so counts and shares are approximate.", "A shell's centre is the mean energy of the middle 80% of its filled states, over all its element's atoms, and its marks are the means around their 10% and 90% points. Its count includes its share of the bonds, so a formally empty shell has one too.", "In our tests against measurement (in arXiv:1505.05245 and arXiv:2007.11150), r²SCAN put the d states of Zn and Cd 1.6 to 3.2 eV too high.", "Energies are from the Fermi level, and states are counted down to −17 eV. A shell may have gaps between its marks, so its centre is a mean and needn't be a level. Weight in a distant band can pull a mark far out, and the centre too.", "Densities of states are of both spins, and are converged to about 5%, except beside narrow peaks and in dips. Those at the Fermi level are averaged over about 0.1 eV, so beside a steep edge they take in its tail.", "The rest of the states lies in shells that aren't named, such as most elements' outer s, or in no orbital, as between the atoms. Most metals' empty p shells aren't projected on, so their neighbours' counts and shares take in part of that weight.", "The empty d shell of Ba is projected on for the shares, and not for the counts.", "The d shell of Ba is wide enough to take in part of the neighbours' states, so its weight at the Fermi level can be too high.", "These states are calculated without spin–orbit coupling, which would split Ba 5p."], "structure": {"cell": {"a": 4.484, "c": 10.89}, "sites": [["Ba", "2g", 0, 0.5, 0.2505], ["Zn", "1a", 0, 0, 0], ["Zn", "1b", 0.5, 0.5, 0], ["Zn", "2g", 0, 0.5, 0.6305], ["Ga", "1c", 0.5, 0.5, 0.5], ["Ga", "2g", 0, 0.5, 0.8739], ["Ge", "1d", 0, 0, 0.5]], "relaxed_in": "r²SCAN", "starting_structure": "a calculated one from the Alexandria database"}, "values": {"filled_shells": {"Ba 5p": {"electrons_per_atom": 6.0, "centre_eV": -13.28, "lower_mark_eV": -13.5, "upper_mark_eV": -12.2}, "Zn 3d": {"electrons_per_atom": 10.0, "centre_eV": -7.29, "lower_mark_eV": -7.6, "upper_mark_eV": -7.0}, "Ga 4s": {"electrons_per_atom": 1.6, "centre_eV": -5.93, "lower_mark_eV": -8.3, "upper_mark_eV": -2.2}, "Ga 4p": {"electrons_per_atom": 3.1, "centre_eV": -2.13, "lower_mark_eV": -7.1, "upper_mark_eV": -0.3}, "Ge 4s": {"electrons_per_atom": 1.7, "centre_eV": -8.07, "lower_mark_eV": -9.9, "upper_mark_eV": -3.3}, "Ge 4p": {"electrons_per_atom": 3.5, "centre_eV": -2.58, "lower_mark_eV": -6.8, "upper_mark_eV": -0.5}}, "states_at_the_fermi_level_per_eV_per_atom": 0.45, "mean_states_per_eV_per_atom_in_ranges_from_the_fermi_level": {"−1.5 to 0 eV": 0.5, "−0.3 to 0 eV": 0.45, "0 to 0.3 eV": 0.38, "0 to 1.5 eV": 0.27}, "shares_at_the_fermi_level_percent": {"Ga 4p": 42, "Ba 5d": 27, "Ge 4p": 13, "Ga 4s": 4, "Zn 3d": 2, "Ge 4s": 1, "the rest": 12}, "states_at_the_fermi_level_per_eV_per_atom_of_its_element": {"Ba 5d": 0.59, "Zn 3d": 0.017, "Ga 4s": 0.062, "Ga 4p": 0.62, "Ge 4s": 0.047, "Ge 4p": 0.58}}, "ground_state": {"method": "r²SCAN", "program": "our DFT code", "energy_above_hull_meV_per_atom": 67, "magnetic_order": "none"}, "notes_on_the_results": {"notes": ["Within 1.5 eV of the Fermi level the density of states, per eV and atom and averaged over about 0.1 eV, is highest (0.66) at −0.65 eV. It stays above half of that from −2.28 to +0.23 eV, which reaches beyond those 1.5 eV. Within 1.5 eV of the Fermi level it is lowest (0.18) at the upper end of that range."]}, "run_times": {"this_property": ["Our DFT code, r²SCAN single point with density of states, 2 runs (10 atoms, 256 k-points, 1,350-point k-mesh for the density of states): 33 to 37 s each on 16 vCPUs (AMD EPYC).", "Of these, the runs added for the analysis of the shells (methods run: r²SCAN) used 8.8 vCPU-minutes.", "Of these, the runs added for the analysis of the Fermi level (methods run: r²SCAN) used 9.9 vCPU-minutes.", "A calculation may also rest on runs that weren't added for it."]}}